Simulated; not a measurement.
{"formula": "Ag5AsO6", "space_group": "C2/m", "property": "electric field gradients and quadrupole couplings", "method": {"name": "r²SCAN", "program": "dft", "known_error": "In our tests on 74 crystals, 83 quadrupole couplings of various elements lay typically 10% from the measured ones, and within 25% four times in five, though small ones can be far off."}, "notes": ["The gradients are for atoms at rest. Vzz is the tensor's principal value of largest size. A coupling is the size of eQVzz/h, for the isotope's tabulated quadrupole moment Q (Stone, IAEA, INDC(NDS)-0833, 2021). A site's number counts its element's sites in the structure's order."], "caution": "Some of these results are doubtful; see the notes after them.", "structure": {"cell": {"a": 5.864, "b": 9.825, "c": 5.809, "beta": 114.82}, "sites": [["Ag", "2a", 0, 0, 0], ["Ag", "4g", 0, 0.3431, 0], ["Ag", "4h", 0, 0.1762, 0.5], ["As", "2d", 0, 0.5, 0.5], ["O", "4i", 0.2737, 0, 0.6451], ["O", "8j", 0.1892, 0.3666, 0.7286]], "relaxed_in": "r²SCAN", "starting_structure": "a calculated one from the Alexandria database"}, "values": {"sites": {"Ag1": {"Vzz_1e21_V_per_m2": -7.8, "asymmetry": 0.65}, "Ag2": {"Vzz_1e21_V_per_m2": -7.77, "asymmetry": 0.18}, "Ag3": {"Vzz_1e21_V_per_m2": 6.55, "asymmetry": 0.54}, "As": {"Vzz_1e21_V_per_m2": -2.94, "asymmetry": 0.2, "Vzz_axis": "towards a neighbouring O", "isotope": "75As", "quadrupole_coupling_size_MHz": 22.1, "highest_NQR_line_MHz": 11.1}, "O1": {"Vzz_1e21_V_per_m2": -7.85, "asymmetry": 0.84, "isotope": "17O", "quadrupole_coupling_size_MHz": 4.86, "highest_NQR_line_MHz": 1.32}, "O2": {"Vzz_1e21_V_per_m2": -7.16, "asymmetry": 0.51, "isotope": "17O", "quadrupole_coupling_size_MHz": 4.43, "highest_NQR_line_MHz": 1.27}}}, "ground_state": {"method": "r²SCAN", "program": "dft", "energy_above_hull_meV_per_atom": 72, "magnetic_order": "none"}, "notes_on_the_results": {"notes": ["By Löwdin's projections, As's p orbital along the axis of Vzz holds 0.69 electrons, and the two across it 0.68 each on average. These counts move charge from anions to cations, so they compare only between sites with like neighbours, and to about 0.03 electron. In our tests an imbalance of under 0.2 electron followed the gradient poorly.", "At Ag1, Ag2, Ag3, O1 and O2, a coarser mesh of k-points may change the gradient by up to a quarter, or by 0.04 × 10²¹ V/m² where it is small.", "Where the asymmetry is near 1, Vzz's sign and axis say little.", "The remaining notes are on the crystal's structure and ground state.", "By the formula's charges, there are holes on its Ag or its anions, which r²SCAN may spread too far. So the real crystal may have moments or a gap, as most other salts with such holes do in our calculations."]}, "run_times": {"this_property": ["r²SCAN single point with electric field gradients, 2 runs (12 atoms): 17 s (11×11×11 k-mesh) and 17 s (648 k-points) on 16 vCPUs (Intel Xeon).", "r²SCAN single point (12 atoms, 648 k-points): 11 s on 16 vCPUs (AMD EPYC).", "Together these used 12 vCPU-minutes."]}}